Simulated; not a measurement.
{"material": "amorphous Si₇₃Y₂₇ oxynitride with 48% N", "family": "silicate glasses and oxynitrides", "design": {"base": "Si", "second": "Y", "second_percent": 27, "third": null, "third_percent": 0, "fourth": null, "fourth_percent": 0, "nitrogen": 48}, "nominal_atomic_percent": {"N": 28.83, "O": 31.23, "Si": 29.15, "Y": 10.78}, "method": "One cell of this glass, which learned potentials quenched from the melt and DFT then relaxed. One cell's values scatter about the glass's. Springs kept the hot anions from pairing. So fast a quench leaves more disorder than a real glass has, and the composition may really crystallise or unmix. VASP then calculated the cells in r²SCAN+rVV10 at one k-point, without spin. A cell counts as relaxed if no force is over 0.15 eV/Å. A learned potential proposes how the ions follow a strain or a field, and directions in which it slides are pinned. That can leave one cell's modulus a fifth too high. The moduli are Voigt's averages, an upper bound. Neighbours are counted within 1.32 times the cation's usual distance to its three nearest anions, and their means are over the cations. The mean bond length averages each kind of bond's median. The formation energy is from the elements' crystals and molecules, whose runs had their own cutoff and k-meshes, with no correction. The electrons' responses are plain r²SCAN's. The spectrum is of independent electrons on a finer mesh, with the empty bands raised by HSE06's shift. Tauc's line is fitted where α is 30,000 to 200,000 per cm, and no gap is given where it ends well below the cells' lowest transitions. The index is at 633 nm, from ε∞ in a finite field, with that spectrum's dispersion.", "check_against_measurements": {"summary": "Against measurements on dense films and bulk glasses of oxides and oxynitrides, this method's mean error, and its root-mean-square error in a change, were: density 1% low and 5% (45 cases); Young's modulus 18% low and 21% (29 cases); index 1% high and 3% (34 cases); dielectric constant κ 3% low and 37% (76 cases); Tauc gap 13% low and 23% (31 cases, and 1 with no value). Over amorphous materials of all sorts, they were 1% high and 2% for 50 bond lengths, and 1% high and 13% for 53 coordination numbers. No formation energy or thermal conductivity was compared.", "properties": {"density": {"bar": "met", "least_change_taken_as_resolved": "12%"}, "Young's modulus": {"bar": "missed, with an error in a change of 21% (23% among films), against a bar of 11% and 64% for predicting no change", "least_change_taken_as_resolved": "26%"}, "refractive index": {"bar": "missed, with an error in a change of 4.1% among films, against a bar of 3.5% and 19% for predicting no change", "least_change_taken_as_resolved": "7%"}, "dielectric constant κ": {"bar": "missed, with an error in a change of 37% (45% among films), against a bar of 15% and 90% for predicting no change", "least_change_taken_as_resolved": "57%"}, "Tauc gap": {"bar": "missed, with an error in a change of 23%, against a bar of 9% and 39% for predicting no change", "least_change_taken_as_resolved": "26%"}, "mean bond length": {"bar": "missed, with an error in a change of 2.7% among films, against a bar of 2% and 22% for predicting no change", "least_change_taken_as_resolved": "4%"}, "mean coordination number": {"bar": "missed, with an error in a change of 13% (15% among films), against a bar of 10% and 69% for predicting no change", "least_change_taken_as_resolved": "17%"}}}, "atoms_in_the_cell": {"N": 29, "O": 31, "Si": 29, "Y": 11}, "density_g_per_cm3": 3.635, "youngs_modulus_gpa": 135.47, "mean_coordination": 4.75, "mean_bond_length_angstrom": 1.991, "formation_energy_ev_per_atom": -2.254, "static_dielectric_constant": 10.542, "refractive_index": 1.932, "tauc_gap_ev": 4.531, "bulk_modulus_gpa": 90.958, "shear_modulus_gpa": 54.112, "electronic_dielectric_constant": 3.627, "hse06_gap_between_levels_at_gamma_ev": 3.969, "failures": [], "structure_from_the_learned_potential": {"cubic_cell_side_angstrom": 10.726, "positions_angstrom": {"N": [[6.854, 4.709, 2.178], [8.267, 5.222, 7.895], [10.11, 8.33, 9.382], [1.184, 8.943, 7.285], [1.104, 1.299, 8.137], [3.854, 8.979, 1.364], [4.274, 10.43, 3.618], [4.328, 6.164, 1.393], [3.657, 1.271, 1.79], [9.507, 10.263, 7.24], [10.188, 5.888, 3.012], [0.357, 8.44, 4.06], [0.25, 3.16, 3.577], [5.468, 4.643, 7.861], [2.876, 5.459, 8.513], [4.841, 3.573, 0.906], [6.012, 0.986, 10.451], [6.679, 5.356, 5.468], [3.82, 6.176, 5.941], [10.007, 2.077, 6.294], [9.907, 0.362, 3.588], [1.709, 5.139, 4.667], [3.651, 7.214, 3.696], [3.184, 2.192, 9.976], [1.494, 10.37, 2.368], [6.193, 7.804, 2.587], [9.643, 4.791, 5.486], [5.916, 0.505, 5.745], [6.546, 7.236, 7.846]], "O": [[3.467, 2.212, 4.442], [7.622, 10.017, 1.288], [1.98, 8.417, 10.207], [7.644, 3.502, 10.601], [3.674, 10.354, 9.763], [4.401, 4.591, 3.602], [3.038, 8.727, 5.718], [9.722, 7.4, 6.806], [4.515, 7.9, 9.614], [6.635, 5.923, 10.438], [3.276, 0.333, 6.776], [0.373, 5.501, 7.61], [2.154, 3.736, 1.296], [0.909, 3.711, 9.46], [8.436, 2.546, 4.279], [6.888, 9.095, 9.67], [5.167, 9.61, 7.744], [7.513, 2.759, 6.556], [5.788, 2.092, 3.43], [0.607, 1.715, 0.119], [7.109, 10.028, 3.8], [3.468, 3.6, 6.494], [5.565, 8.545, 5.248], [9.196, 2.188, 1.786], [5.063, 1.464, 8.169], [8.731, 8.127, 2.831], [1.368, 0.058, 5.19], [8.645, 0.488, 10.078], [0.036, 8.018, 1.246], [0.82, 6.087, 10.239], [9.044, 5.581, 0.452]], "Si": [[10.403, 0.944, 7.44], [0.144, 4.782, 4.095], [7.246, 10.526, 10.434], [4.885, 0.291, 7.032], [4.457, 1.05, 9.72], [2.162, 9.941, 6.394], [1.497, 2.118, 9.535], [4.309, 1.415, 3.359], [5.758, 8.426, 8.618], [4.204, 7.695, 5.236], [5.611, 10.041, 4.558], [3.292, 5.618, 4.305], [10.313, 8.819, 7.762], [8.89, 3.225, 5.765], [9.748, 2.045, 3.333], [3.856, 4.985, 7.241], [3.347, 2.733, 0.906], [6.705, 5.702, 7.12], [4.542, 7.595, 2.23], [1.312, 5.204, 8.927], [7.565, 4.965, 0.626], [9.582, 5.701, 6.976], [10.34, 7.572, 2.802], [0.545, 7.719, 10.435], [0.625, 10.127, 3.79], [7.344, 8.957, 2.524], [5.086, 4.81, 2.049], [3.484, 8.901, 10.444], [3.164, 10.333, 2.215]], "Y": [[8.229, 7.009, 9.436], [0.067, 3.961, 1.059], [6.789, 2.273, 1.51], [8.312, 0.394, 5.453], [4.501, 5.511, 10.062], [1.248, 7.231, 5.769], [5.513, 3.338, 5.329], [6.869, 3.011, 8.664], [10.194, 0.168, 1.012], [7.695, 6.12, 3.713], [1.736, 2.547, 5.581]]}}, "structure_relaxed_by_dft": {"cubic_cell_side_angstrom": 10.717, "positions_angstrom": {"N": [[6.853, 4.703, 2.182], [8.259, 5.205, 7.893], [10.089, 8.365, 9.404], [1.17, 8.941, 7.286], [1.125, 1.301, 8.105], [3.846, 8.969, 1.356], [4.271, 10.418, 3.613], [4.328, 6.151, 1.397], [3.632, 1.269, 1.79], [9.483, 10.278, 7.242], [10.186, 5.888, 3.009], [0.364, 8.432, 4.065], [0.244, 3.158, 3.563], [5.464, 4.64, 7.851], [2.873, 5.451, 8.514], [4.841, 3.56, 0.917], [5.987, 0.959, 10.458], [6.681, 5.34, 5.459], [3.808, 6.165, 5.937], [9.997, 2.097, 6.293], [9.885, 0.361, 3.601], [1.707, 5.128, 4.658], [3.659, 7.209, 3.696], [3.189, 2.204, 9.958], [1.483, 10.368, 2.373], [6.195, 7.798, 2.57], [9.632, 4.801, 5.477], [5.907, 0.502, 5.739], [6.55, 7.234, 7.823]], "O": [[3.476, 2.204, 4.444], [7.635, 10.012, 1.284], [1.985, 8.387, 10.185], [7.656, 3.495, 10.6], [3.636, 10.354, 9.75], [4.404, 4.584, 3.605], [3.029, 8.718, 5.729], [9.706, 7.405, 6.83], [4.521, 7.893, 9.606], [6.638, 5.911, 10.425], [3.277, 0.342, 6.769], [0.373, 5.506, 7.594], [2.148, 3.745, 1.275], [0.899, 3.703, 9.441], [8.429, 2.551, 4.273], [6.893, 9.079, 9.66], [5.154, 9.607, 7.754], [7.502, 2.737, 6.553], [5.789, 2.084, 3.42], [0.612, 1.693, 0.097], [7.107, 10.017, 3.8], [3.454, 3.596, 6.494], [5.562, 8.531, 5.254], [9.199, 2.184, 1.776], [5.077, 1.469, 8.164], [8.737, 8.125, 2.829], [1.357, 0.06, 5.194], [8.623, 0.511, 10.059], [0.053, 8.013, 1.252], [0.793, 6.085, 10.216], [9.046, 5.577, 0.46]], "Si": [[10.396, 0.964, 7.434], [0.146, 4.775, 4.085], [7.234, 10.516, 10.422], [4.883, 0.295, 7.03], [4.447, 1.046, 9.712], [2.155, 9.942, 6.401], [1.506, 2.112, 9.51], [4.304, 1.411, 3.348], [5.761, 8.416, 8.605], [4.195, 7.687, 5.237], [5.603, 10.024, 4.558], [3.286, 5.611, 4.298], [10.294, 8.845, 7.778], [8.876, 3.239, 5.764], [9.74, 2.038, 3.328], [3.851, 4.98, 7.239], [3.343, 2.734, 0.902], [6.7, 5.694, 7.114], [4.54, 7.588, 2.222], [1.306, 5.199, 8.915], [7.565, 4.958, 0.636], [9.564, 5.702, 6.971], [10.344, 7.567, 2.803], [0.54, 7.719, 10.428], [0.613, 10.121, 3.793], [7.35, 8.952, 2.523], [5.087, 4.798, 2.056], [3.481, 8.894, 10.429], [3.151, 10.317, 2.217]], "Y": [[8.234, 6.999, 9.43], [0.056, 3.948, 1.044], [6.81, 2.254, 1.512], [8.296, 0.418, 5.449], [4.512, 5.507, 10.054], [1.24, 7.222, 5.784], [5.505, 3.32, 5.332], [6.882, 3.006, 8.661], [10.186, 0.152, 0.988], [7.706, 6.112, 3.715], [1.735, 2.549, 5.568]]}}, "run_times": ["melt and quench on the learned potential PET-MAD-S 1.6 (with VASP's single points, to correct its pressure), 6 runs (98 to 100 atoms): 6,427 to 7,202 s each on 4 vCPUs (AMD EPYC).", "r²SCAN+rVV10 relaxation in VASP, 6 runs (98 to 100 atoms): 234 to 618 s each on 16 vCPUs (AMD EPYC, Intel Xeon).", "r²SCAN response to a field in VASP, 4 runs (98 to 100 atoms): 892 to 2,011 s each on 16 vCPUs (AMD EPYC).", "r²SCAN+rVV10 force constants in VASP, 4 runs (98 to 100 atoms): 367 to 812 s each on 16 vCPUs (AMD EPYC, Intel Xeon).", "r²SCAN+rVV10 elastic constants in VASP, 6 runs (98 to 100 atoms): 617 to 1,165 s each on 16 vCPUs (AMD EPYC, Intel Xeon).", "HSE06 levels in VASP, 4 runs (98 to 100 atoms): 120 to 214 s each on 16 vCPUs (AMD EPYC, Intel Xeon).", "r²SCAN optical spectrum in VASP, 4 runs (98 to 100 atoms): 397 to 592 s each on 16 vCPUs (AMD EPYC)."]}